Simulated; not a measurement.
{"formula": "TaCl5", "space_group": "C2/m", "property": "relaxed structure and ground state", "method": {"name": "BLYP", "program": "dft", "in_general": "The crystal is relaxed with density functional theory in a plane-wave PAW code, using BLYP, a GGA functional, with spin. DFT starts from a learned potential's guess (PET-MAD or PET-OMat) where that lies near the starting structure, and from the starting structure too where the guess goes far. A few collinear magnetic orders are tried wherever a moment survives, and the relaxation keeps the starting symmetry unless such an order lowers it. All this is at 0 K, for perfectly ordered crystals, without zero-point energy, spin–orbit coupling, a Hubbard U or long-range dispersion forces."}, "caution": "Some of these results are doubtful; see the notes after them.", "values": {"volume_Å3_per_atom": 130.71, "density_g_per_cm3": 0.76, "formation_energy_eV_per_atom": -1.468, "band_gap_eV": 2.81, "least_direct_gap_eV": 2.81, "magnetic_order": "none"}, "structure": {"cell": {"a": 32.537, "b": 26.595, "c": 10.879, "beta": 91.34}, "sites": [["Ta", "4g", 0, 0.077, 0], ["Ta", "8j", 0.1692, 0.423, 0.4358], ["Cl", "4i", 0.0307, 0, 0.12], ["Cl", "4i", 0.3, 0, 0.6797], ["Cl", "4i", 0.3617, 0, 0.4487], ["Cl", "8j", 0.0338, 0.1312, 0.1321], ["Cl", "8j", 0.1127, 0.4309, 0.2996], ["Cl", "8j", 0.0566, 0.0691, 0.8721], ["Cl", "8j", 0.1352, 0.3688, 0.5629], ["Cl", "8j", 0.2031, 0.3688, 0.3087], ["Cl", "8j", 0.2744, 0.0691, 0.428]], "relaxed_in": "BLYP", "starting_structure": "a measured one from the Crystallography Open Database", "before_relaxation": {"space_group": "C2/m", "cell": {"a": 18.278, "b": 17.766, "c": 5.85, "beta": 90.62}, "sites": [["Ta", "4g", 0, 0.1106, 0], ["Ta", "8j", 0.1667, 0.3893, 0.4772], ["Cl", "4i", 0.052, 0, 0.225], ["Cl", "4i", 0.2806, 0, 0.7446], ["Cl", "4i", 0.3858, 0, 0.3014], ["Cl", "8j", 0.056, 0.1915, 0.2408], ["Cl", "8j", 0.0651, 0.4019, 0.244], ["Cl", "8j", 0.1021, 0.0974, 0.7735], ["Cl", "8j", 0.1109, 0.3089, 0.7155], ["Cl", "8j", 0.2226, 0.3087, 0.2389], ["Cl", "8j", 0.2316, 0.0976, 0.2893]]}}, "measured": ["The calculation began from the structure of COD 8101222 (Rabe and Müller, Zeitschrift für Kristallographie - New Crystal Structures 215, 1, 2000)."], "notes_on_the_results": {"notes": ["Relaxed TaCl₅: space group C2/m, 36 atoms in the primitive cell, 130.71 Å³ per atom, 0.76 g/cm³", "Neighbours: Ta1 and Ta2 have 6 Cl at 2.30 to 2.61 Å [TaCl₆ octahedron, uneven bonds, angles 77 to 102°]. Cl1, Cl2 and Cl3 have 2 Ta at 2.61 Å (103° apart). Cl4, Cl5, Cl6, Cl7, Cl8 and Cl9 have 1 Ta at 2.30 to 2.34 Å.", "The strongest bonds, judged by their lengths, form separate Ta₂Cl₁₀ groups.", "DFT ends in this structure from a learned potential's guess, which lay near the starting structure.", "Formation energy: −1.468 eV per atom, from bcc Ta (space group Im-3m) and Cl₂ molecules.", "Magnetism: no moments survive from a start with parallel spins.", "Band gap (BLYP): 2.81 eV, direct, at the zone-boundary point k = (1, 0, 0). The valence bands are as high at Γ, to within 0.01 eV. Here k is in the reciprocal axes of the conventional cell."], "on_the_method": {"caveats": ["Its layers, chains or molecules are all but unbound in this functional, so its volume probably depends on where the relaxation stopped."]}}, "run_times": {"this_calculation": ["The learned potential PET-MAD, first guess at the structure, which DFT may not use (36 atoms): 17 s on 4 vCPUs (AMD EPYC).", "BLYP single point (36 atoms, 12 k-points, spin-polarised): 23 s on 16 vCPUs (Intel Xeon).", "BLYP relaxation, 3 runs (36 atoms): from 8 s (3 k-points, 2 steps) to 6.2 min (12 k-points, 26 steps) on 16 vCPUs, summing to 6.7 min.", "BLYP single point with band energies, 2 runs (36 atoms, 3 k-points): 21 s (bands at 12 k-points) and 30 s (bands at 17 k-points) on 16 vCPUs (AMD EPYC).", "Together these used 2.1 vCPU-hours."]}}